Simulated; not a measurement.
{"formula": "C16H14BrNO4", "space_group": "P2_1", "property": "band gap", "method": {"name": "HSE06, without phonons or spin–orbit coupling, but for the values that name the coupling", "program": "dft", "known_error": "In our tests on crystals of molecules or rare-gas atoms, HSE06's gap was 2 to 4.6 eV narrower than our G₀W₀'s and 3.8 narrower than one measured band gap, though 0.3 above one edge of absorption."}, "notes": ["HSE06's band edges were sought on its k-mesh, at points where the ground state's bands lie at or near their edges, and where its own levels pointed to a narrower gap. So a place that symmetry doesn't fix is usually taken from those bands, and is only rough.", "Coordinates of k are in the reciprocal axes of the conventional cell."], "values": {"band_gap_eV": 4.8, "gap_type": "direct", "valence_top_at": "near k = (0.46, 0.4, −0.44)", "conduction_bottom_at": "near k = (0.46, 0.4, −0.44)", "least_direct_gap_eV": 4.8, "band_gap_with_spin_orbit_eV": 4.8}, "structure": {"cell": {"a": 11.5, "b": 5.468, "c": 11.622, "beta": 111.25}, "sites": [["C", "2a", 0.0204, 0.0011, 0.38], ["C", "2a", 0.0158, 0.8277, 0.2747], ["C", "2a", 0.1098, 0.9064, 0.2187], ["C", "2a", 0.1465, 0, 0.483], ["C", "2a", 0.1983, 0.6349, 0.3741], ["C", "2a", 0.2268, 0.7676, 0.4999], ["C", "2a", 0.2182, 0.7974, 0.278], ["C", "2a", 0.244, 0.7691, 0.8886], ["C", "2a", 0.2746, 0.5588, 0.9608], ["C", "2a", 0.2918, 0.8065, 0.796], ["C", "2a", 0.3518, 0.3837, 0.9386], ["C", "2a", 0.3691, 0.6313, 0.7733], ["C", "2a", 0.3981, 0.4195, 0.8447], ["C", "2a", 0.4179, 0.0103, 0.551], ["C", "2a", 0.43, 0.6747, 0.68], ["C", "2a", 0.4545, 0.3435, 0.2671], ["H", "2a", -0.0036, 0.1897, 0.3495], ["H", "2a", 0.0466, 0.4323, 0.5802], ["H", "2a", 0.0792, 0.3019, 0.7908], ["H", "2a", 0.1928, 0.6411, 0.5538], ["H", "2a", 0.1823, 0.9038, 0.9046], ["H", "2a", 0.2369, 0.531, 0.0329], ["H", "2a", 0.2459, 0.4588, 0.3883], ["H", "2a", 0.2686, 0.9717, 0.7405], ["H", "2a", 0.3071, 0.8271, 0.2691], ["H", "2a", 0.3753, 0.2173, 0.9929], ["H", "2a", 0.3676, 0.2497, 0.2563], ["H", "2a", 0.4573, 0.282, 0.8266], ["H", "2a", 0.4562, 0.4993, 0.651], ["H", "2a", 0.4496, 0.4253, 0.18], ["O", "2a", 0.0656, 0.5976, 0.3286], ["O", "2a", 0.1817, 0.1711, 0.5538], ["O", "2a", 0.3842, 0.149, 0.4636], ["O", "2a", 0.4715, 0.5376, 0.355], ["N", "2a", 0.3556, 0.8152, 0.5719], ["Br", "2a", 0.0758, 0.1564, 0.1004]], "relaxed_in": "r²SCAN+rVV10", "starting_structure": "a measured one from the Crystallography Open Database"}, "ground_state": {"method": "r²SCAN+rVV10", "program": "dft", "energy_above_hull_meV_per_atom": 285, "band_gap_eV": 3.71, "magnetic_order": "none"}, "notes_on_the_results": {"notes": ["Spin–orbit coupling doesn't change the gap in r²SCAN on this structure, and so is taken not to change HSE06's."]}, "run_times": {"this_property": ["HSE06 single point with band energies (72 atoms, 12 k-points, bands at 8 k-points): 39 s on 32 vCPUs (AMD EPYC).", "r²SCAN single point, 2 runs (72 atoms): 20 s (16 k-points) and 65 s (72 k-points) on 16 vCPUs (Intel Xeon).", "r²SCAN single point with band energies, 2 runs (72 atoms, 16 k-points): 38 s (bands at 42 k-points) and 41 s (bands at 48 k-points) on 16 vCPUs.", "r²SCAN+SOC single point with band energies (72 atoms, 16 k-points, with a search for the band edges over many further k-points): 6.7 min on 16 vCPUs (Intel Xeon).", "Together these used 2.9 vCPU-hours.", "Of these, the runs added for a study of the band edges with spin–orbit coupling (methods run: r²SCAN, r²SCAN+SOC) used 2.5 vCPU-hours.", "A calculation may also rest on runs that weren't added for it."]}}